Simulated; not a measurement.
{"reaction": "[Mg(H₂O)₆]²⁺ + C₅H₇O₂⁻ ⇌ [Mg(C₅H₇O₂)(H₂O)₄]⁺ + 2 H₂O", "what": "Binding of C₅H₇O₂⁻, to give Mg(II) with 1 × acetylacetonate, at a net charge of +1", "ligand": {"name": "acetylacetonate", "as_a_neutral_molecule": "C₅H₈O₂", "SMILES_without_its_movable_protons,_and_with_its_donors_numbered": "CC(=[O:1])[CH-:3]C(C)=[O:2]"}, "about": "An equilibrium in water at 25 °C and infinite dilution, of the sort that decides what wet etches, cleans and polishes dissolve and keep in solution. A complex here has one central atom, and is given in its lowest form found, with whatever number of bound waters that has. Ions and ligands are crossed to fill series, so many of these species would really precipitate, polymerise or react further, or form too slowly to be seen, and none of that is considered.", "series": ["Binding of C₅H₇O₂⁻, to give M(II) with 1 × acetylacetonate, at a net charge of +1", "Binding of L, with a charge of −1, to give Mg(II) with 1 × L, at a net charge of +1", "Binding of C₅H₇O₂⁻, to give Mg(II) with n × acetylacetonate, at a net charge of +2 − n"], "method": {"solvent": "There are two models of the water, both inside a continuum. The fuller one gives each solute 12 explicit outer waters, beyond any that are bound to its centre. The other has no outer waters. The continuum has no hydrogen bonds, and hydrates small or highly charged ions too weakly, so without outer waters a reaction that neutralises charge is often too favourable by many powers of ten.", "structures": "The learned potential OrbMol-v2, with a cheap continuum and corrections from DFT, searched the number of bound waters, the donors, the protons' places, the shape and the conformation. The lowest forms were then relaxed in B3LYP-D4 by PySCF, in C-PCM water with SMD's radii, with def2-SVP on H to F, def2-TZVP on heavier atoms (less the main groups' f functions), and diffuse functions on N, chalcogens and halogens. They were ranked by their free energy in ωB97M-V, the main method, less 8 kJ/mol for each bound water, which is our estimate of its gain from outer waters. The lowest was given outer waters, as were any close second and any likely form with one or two more bound waters, which may last only among outer ones. The lowest of those was then taken, by that method and the potential's vibrations, or by DFT's own where those were in doubt. It's used in every method. The model with no outer waters uses the form from which that cluster was begun, which needn't be its own lowest. Except under its clusters, a species is described below as it is with no outer waters.", "outer_waters": "The learned potential searched about 250 arrangements of the outer waters on that form, and B3LYP-D4 relaxed the whole of the likeliest cluster in which the solute keeps its protons and ligands. Its vibrations are from one-sided differences of DFT's forces, less the potential's estimate of their anharmonic error. A solute X has the chemical potential of X(H₂O)₁₂, less that of (H₂O)₁₂ at a twelfth of the liquid's concentration. One minimum so stands for the liquid's many arrangements. Bound waters may come off as it relaxes, which leaves more than 12 outer ones, and those further ones are subtracted at water's own chemical potential. The solute's conformation isn't searched again among the waters, so it may keep an inner hydrogen bond that they would really open. A free ligand, or an ion with only water's ligands, usually has the mean of two or three independent searches. Any CCSD(T) value with outer waters is ωB97M-V's, plus what CCSD(T) changes in the reaction without them, in which each proton is for this counted as H₃O⁺ less H₂O. There is none if a species has another form among the waters.", "free_energies": "All methods share the terms for nuclear motion: a rigid rotor with B3LYP-D4's unscaled harmonic vibrations, from differences of its forces, with Grimme's free-rotor entropy for modes under about 100 cm⁻¹. Small imaginary wavenumbers, which waters' nearly free turns often give, count as real. The terms include the spin's multiplicity and the symmetry number, which for a complex and its clusters is that of its donors on the nearest ideal polyhedron, halved if it's chiral and its ligand isn't. A linear complex has the whole molecule's, if that is larger. Other forms, conformers and orbital degeneracy aren't counted. Solutes are at 1 mol/L, and water is the pure liquid.", "energies": "Final energies are single points by PySCF, in the def2-TZVPD basis with density fitting, in SMD's continuum of water at 25 °C, with SMD18's radii for Br and I and at least 2 Å for each metal. Elements past Kr have def2's scalar-relativistic core potentials, and there is no other relativity, no spin–orbit coupling and no counterpoise correction. The second continuum is C-PCM, with 1.2 times the van der Waals radii (1.32 Å for H, and at least 2.4 Å for metals) and no surface tensions. The values in a vacuum are on the same structures. There most ions with two or more negative charges don't bind their last electrons, which only the basis holds in.", "water": "With outer waters, a water molecule's chemical potential is the step from (H₂O)₁₂ to (H₂O)₁₃, by the means of about 16 searches of each. Without them, it's that of one molecule in the continuum, at 55.34 mol/L.", "properties": "Charges, spins and Wiberg's bond orders are of ωB97M-V's orbitals in SMD, in intrinsic atomic orbitals that are built on the free atoms' Hartree–Fock orbitals. The frontier levels are that calculation's too, where the lowest empty one is often a diffuse state, and the dipole is about the centre of mass.", "tests": "Of 464 species that were searched again with twice the starts, 13 came out over 14 kJ/mol lower with outer waters, which is 2.5 powers of ten in a constant, and 13 as much higher. The largest fall was 25 kJ/mol. Of 925 searches of outer waters on ions that had several, 1 ended over 25 kJ/mol above their middle one, or the lower of two. Such a stray is left out, but wouldn't be noticed in a complex with a ligand, which nearly always has only one. In 189 reactions with no outer waters, ωB97M-V/def2-QZVPPD was 2.9 kJ/mol from the main method on average (4.2% of their free energies' mean size). In 189 reactions with no outer waters, ωB97M-V by Psi4 was 0.9 kJ/mol from the main method on average (1.3% of their free energies' mean size).", "runs": "The runs below include those on rival forms, whose warnings needn't apply to the forms that are used."}, "results": [{"model": "with 12 outer waters", "equation": "[Mg(H₂O)₆]²⁺ + C₅H₇O₂⁻ ⇌ [Mg(C₅H₇O₂)(H₂O)₄]⁺ + 2 H₂O", "known_error": "Against 553 binding constants that were measured, or follow from measured constants, ωB97M-V's values with 12 outer waters were 2.5 powers of ten off on average (50% of their mean size), with a mean error of +1.8. The other methods' average misses were: PBE0-D3(BJ) 3.3, r²SCAN-D4 2.9, CCSD(T) 2.5 (on 131). Between like-charged cases that differ only in the ion or the ligand, the 2741 changes were off by 67% of their measured mean size, and 92% of the 1754 of a power of ten or more had the right sign. Within one oxidation state, the 2708 changes were off by 67% of their measured mean size, and 92% of the 1736 of a power of ten or more had the right sign. The check of ωB97M-V, whose marks were 2 powers of ten, 50% and 85%, was missed. For the 172 with a ligand that we class, like this one, as binding by two donors, the mean error was +2.3, with a standard deviation of 1.8. For the 137 with this case's charges, the mean error was +1.3, with a standard deviation of 2.0. For the 8 with this ion, the mean error was +4.2, with a standard deviation of 4.9. For the 27 with this ligand, the mean error was +2.8, with a standard deviation of 1.5.", "scatter": "Independent searches of one solute's outer waters scatter by about 6 kJ/mol, which here is a standard deviation of about 1.3 in the value.", "log₁₀ K of binding": {"ωB97M-V": 8.6, "PBE0-D3(BJ)": 9.5, "r²SCAN-D4": 8.8}, "agreement": "The 3 methods agree in sign, and span 0.9, or 10% of ωB97M-V's value. They share the structures and the model of the water, whose errors aren't in that spread."}, {"model": "with no outer waters", "equation": "[Mg(H₂O)₆]²⁺ + C₅H₇O₂⁻ ⇌ [Mg(C₅H₇O₂)(H₂O)₄]⁺ + 2 H₂O", "known_error": "Against 553 binding constants that were measured, or follow from measured constants, ωB97M-V's values with no outer waters were 9.3 powers of ten off on average (185% of their mean size), with a mean error of +9.3. The other methods' average misses were: PBE0-D3(BJ) 10.0, r²SCAN-D4 10.1, LC-ωPBE-D3(BJ) 10.4, CCSD(T) 9.1 (on 188). Between like-charged cases that differ only in the ion or the ligand, the 2741 changes were off by 121% of their measured mean size, and 93% of the 1754 of a power of ten or more had the right sign. Within one oxidation state, the 2708 changes were off by 120% of their measured mean size, and 93% of the 1736 of a power of ten or more had the right sign. The check of ωB97M-V, whose marks were 2 powers of ten, 50% and 85%, was missed. For the 172 with a ligand that we class, like this one, as binding by two donors, the mean error was +9.8, with a standard deviation of 4.6. For the 137 with this case's charges, the mean error was +7.7, with a standard deviation of 4.2. For the 8 with this ion, the mean error was +10.5, with a standard deviation of 6.7. For the 27 with this ligand, the mean error was +10.1, with a standard deviation of 3.0.", "log₁₀ K of binding": {"ωB97M-V": 12.5, "PBE0-D3(BJ)": 12.3, "r²SCAN-D4": 11.9, "LC-ωPBE-D3(BJ)": 12.9}, "agreement": "The 4 methods agree in sign, and span 1.0, or 8% of ωB97M-V's value. They share the structures and the model of the water, whose errors aren't in that spread.", "in_another_continuum": {"ωB97M-V in C-PCM": 17.0}}], "free_energy's_parts_kJ_per_mol": {"ωB97M-V energy in a vacuum": -857.2, "ωB97M-V SMD solvation": 791.1, "B3LYP-D4 nuclear motion, with spin and symmetry": -5.0, "total with no outer waters": -71.2, "ωB97M-V change to the model with outer waters": 22.1, "total with 12 outer waters": -49.1}, "species": [{"species": "[Mg(H₂O)₆]²⁺", "spin": "singlet", "coordination_number": 6, "shape": "octahedral", "bonds_to_the_centre": [{"donor": "H₂O", "B3LYP-D4_lengths_Å": [2.085, 2.085, 2.086, 2.086, 2.086, 2.086], "ωB97M-V_bond_orders": [0.09, 0.09, 0.09, 0.09, 0.09, 0.09]}], "ωB97M-V_charges_e": {"Mg": 1.67, "H₂O, on average": 0.06}, "most_positive_proton": {"on": "O", "ωB97M-V_charge_e": 0.436, "B3LYP-D4_bond_length_Å": 0.97}, "ωB97M-V_levels_eV": {"highest filled": -12.231, "lowest empty": 0.372}, "ωB97M-V_dipole_D": 0.16, "ωB97M-V_SMD_solvation_energy_kJ_per_mol": -878.1, "B3LYP-D4_zero_point_energy_kJ_per_mol": 380.1, "B3LYP-D4_symmetric_stretch_of_the_bonds_to_the_centre_cm⁻¹": 332, "symmetry_number": 24, "searched": {"relaxations by the learned potential": 264, "constitutions ranked by DFT": 9, "forms that DFT began to relax": 6}, "other_forms": [{"form": "[Mg(H₂O)₅]²⁺", "spin": "singlet", "shape": "trigonal bipyramidal", "donors": {"H₂O": 5}, "free_energy_above_it_with_no_outer_waters_kJ_per_mol": {"ωB97M-V": 18.7, "PBE0-D3(BJ)": 16.6, "r²SCAN-D4": 20.1, "LC-ωPBE-D3(BJ)": 15.7}}], "its_clusters_with_outer_waters": [{"hydrogen_bonds_given_to_the_outer_waters": 10, "hydrogen_bonds_taken_from_them": 3, "ωB97M-V_charge_on_them_e": 0.54, "B3LYP-D4_bonds_to_the_centre_Å": {"H₂O": [2.044, 2.091, 2.097, 2.108, 2.116, 2.134]}, "ωB97M-V_chemical_potential_less_that_with_no_outer_waters_kJ_per_mol": -10.9}, {"hydrogen_bonds_given_to_the_outer_waters": 11, "hydrogen_bonds_taken_from_them": 4, "ωB97M-V_charge_on_them_e": 0.52, "B3LYP-D4_bonds_to_the_centre_Å": {"H₂O": [2.077, 2.101, 2.101, 2.102, 2.118, 2.119]}, "ωB97M-V_chemical_potential_less_that_with_no_outer_waters_kJ_per_mol": -5.4}, {"hydrogen_bonds_given_to_the_outer_waters": 11, "hydrogen_bonds_taken_from_them": 4, "ωB97M-V_charge_on_them_e": 0.55, "B3LYP-D4_bonds_to_the_centre_Å": {"H₂O": [2.08, 2.086, 2.103, 2.107, 2.119, 2.124]}, "ωB97M-V_chemical_potential_less_that_with_no_outer_waters_kJ_per_mol": -5.2}]}, {"species": "C₅H₇O₂⁻", "spin": "singlet", "ωB97M-V_most_negative_donor's_charge_e": -0.73, "ωB97M-V_levels_eV": {"highest filled": -7.917, "lowest empty": 1.159}, "ωB97M-V_dipole_D": 3.38, "ωB97M-V_SMD_solvation_energy_kJ_per_mol": -252.1, "B3LYP-D4_zero_point_energy_kJ_per_mol": 285.4, "symmetry_number": 1, "searched": {"relaxations by the learned potential": 176, "constitutions ranked by DFT": 1, "forms that DFT began to relax": 3}, "its_clusters_with_outer_waters": [{"hydrogen_bonds_given_to_the_outer_waters": 0, "hydrogen_bonds_taken_from_them": 6, "ωB97M-V_charge_on_them_e": -0.41, "ωB97M-V_chemical_potential_less_that_with_no_outer_waters_kJ_per_mol": -14.3}, {"hydrogen_bonds_given_to_the_outer_waters": 0, "hydrogen_bonds_taken_from_them": 5, "ωB97M-V_charge_on_them_e": -0.37, "ωB97M-V_chemical_potential_less_that_with_no_outer_waters_kJ_per_mol": -11.1}, {"hydrogen_bonds_given_to_the_outer_waters": 0, "hydrogen_bonds_taken_from_them": 5, "ωB97M-V_charge_on_them_e": -0.37, "ωB97M-V_chemical_potential_less_that_with_no_outer_waters_kJ_per_mol": -7.1}]}, {"species": "[Mg(C₅H₇O₂)(H₂O)₄]⁺", "spin": "singlet", "coordination_number": 6, "shape": "octahedral", "opposite_each_other": ["H₂O and H₂O", "H₂O and carbonyl O of C₅H₇O₂", "H₂O and carbonyl O of C₅H₇O₂"], "bonds_to_the_centre": [{"donor": "carbonyl O of C₅H₇O₂", "B3LYP-D4_lengths_Å": [2.014, 2.02], "ωB97M-V_bond_orders": [0.11, 0.11]}, {"donor": "H₂O", "B3LYP-D4_lengths_Å": [2.093, 2.104, 2.119, 2.122], "ωB97M-V_bond_orders": [0.09, 0.09, 0.09, 0.09]}], "ωB97M-V_charges_e": {"Mg": 1.65, "C₅H₇O₂": -0.85, "H₂O, on average": 0.05}, "most_positive_proton": {"on": "O", "ωB97M-V_charge_e": 0.434, "B3LYP-D4_bond_length_Å": 0.97}, "ωB97M-V_levels_eV": {"highest filled": -8.673, "lowest empty": 0.49}, "ωB97M-V_dipole_D": 7.83, "ωB97M-V_SMD_solvation_energy_kJ_per_mol": -277.5, "B3LYP-D4_zero_point_energy_kJ_per_mol": 546.9, "symmetry_number": 2, "searched": {"relaxations by the learned potential": 660, "constitutions ranked by DFT": 48, "forms that DFT began to relax": 11}, "other_forms": [{"form": "[Mg(C₅H₇O₂)(H₂O)₃]⁺", "spin": "singlet", "shape": "trigonal bipyramidal", "donors": {"carbonyl O of C₅H₇O₂": 2, "H₂O": 3}, "free_energy_above_it_with_no_outer_waters_kJ_per_mol": {"ωB97M-V": 11.7, "PBE0-D3(BJ)": 9.0, "r²SCAN-D4": 13.4, "LC-ωPBE-D3(BJ)": 8.5}}], "B3LYP-D4_harmonic_wavenumbers_cm⁻¹": "36 52 66 80 83 89 100 101 111 132 135 141 146 153 167 170 195 228 230 240 251 274 300 309 320 371 381 386 416 445 473 500 504 507 568 578 670 676 803 952 953 1024 1025 1036 1036 1216 1286 1354 1358 1392 1423 1424 1432 1454 1548 1575 1579 1581 1581 1608 3031 3031 3105 3105 3151 3152 3213 3763 3764 3767 3768 3836 3837 3842 3842", "B3LYP-D4_atoms_Å": "Mg 0.000 0.000 0.000; C 1.073 -3.705 1.983; C 0.604 -2.280 1.821; O 0.572 -1.826 0.627; C 0.237 -1.544 2.966; C -0.219 -0.208 2.968; C -0.570 0.446 4.282; O -0.361 0.508 1.921; H 1.081 -4.032 3.031; H 0.416 -4.370 1.398; H 2.087 -3.803 1.563; H 0.312 -2.047 3.930; H -1.620 0.783 4.250; H 0.052 1.346 4.416; H -0.430 -0.224 5.140; O 0.344 -0.428 -2.031; O 2.009 0.681 0.032; O -0.636 1.905 -0.589; O -1.973 -0.691 -0.348; H -0.330 2.283 -1.428; H 2.176 1.632 0.122; H -2.689 -0.037 -0.368; H -0.223 -1.081 -2.470; H -2.294 -1.404 0.227; H 2.600 0.255 0.674; H 1.249 -0.631 -2.317; H -0.622 2.635 0.051", "its_clusters_with_outer_waters": [{"hydrogen_bonds_given_to_the_outer_waters": 8, "hydrogen_bonds_taken_from_them": 5, "ωB97M-V_charge_on_them_e": 0.25, "B3LYP-D4_bonds_to_the_centre_Å": {"carbonyl O of C₅H₇O₂": [2.051, 2.063], "H₂O": [2.072, 2.11, 2.111, 2.135]}, "ωB97M-V_chemical_potential_less_that_with_no_outer_waters_kJ_per_mol": -14.0}], "the_first_cluster's_B3LYP-D4_atoms_Å": "Mg 0.000 0.000 0.000; C 0.301 -3.604 2.467; C 0.101 -2.148 2.139; O 0.096 -1.841 0.899; C -0.072 -1.219 3.185; C -0.296 0.161 3.022; C -0.471 1.028 4.241; O -0.359 0.751 1.888; H 0.313 -3.798 3.547; H -0.506 -4.194 2.001; H 1.249 -3.948 2.022; H -0.046 -1.604 4.204; H -1.412 1.596 4.156; H 0.348 1.766 4.276; H -0.474 0.450 5.173; O 0.415 -0.765 -1.923; O 2.098 0.175 0.354; O 0.065 1.956 -0.792; O -2.024 -0.268 -0.350; H -0.529 2.192 -1.548; H 2.499 0.739 -0.343; H -2.643 0.422 -0.693; H -0.167 -0.503 -2.678; H -2.340 -1.137 -0.686; H 2.535 -0.704 0.239; H 1.337 -0.709 -2.264; H -0.026 2.663 -0.114; O 2.736 1.992 -1.724; H 1.791 2.150 -1.509; H 3.253 2.619 -1.160; O 3.047 -0.535 -2.716; H 3.096 0.418 -2.464; H 3.296 -0.589 -3.650; O 3.214 -2.200 -0.473; H 3.250 -1.762 -1.351; H 2.457 -2.805 -0.534; O 4.131 3.539 0.060; H 3.940 4.489 0.034; H 3.635 3.198 0.848; O 0.055 3.349 1.572; H -0.555 3.981 1.980; H -0.249 2.441 1.846; O -1.205 -0.039 -3.999; H -2.024 -0.606 -3.964; H -0.829 -0.160 -4.883; O -2.683 -2.751 -1.357; H -1.773 -3.149 -1.330; H -3.263 -3.363 -0.881; O -3.365 -1.622 -3.754; H -3.188 -2.075 -2.893; H -4.183 -1.121 -3.613; O -0.050 -3.469 -1.240; H 0.189 -2.696 -1.790; H 0.038 -3.067 -0.339; O -3.629 1.746 -1.253; H -4.414 1.467 -1.749; H -3.002 2.090 -1.932; O -1.564 2.399 -2.913; H -1.455 3.141 -3.527; H -1.435 1.568 -3.440; O 2.665 2.402 2.088; H 2.493 1.540 1.657; H 1.806 2.869 2.019"}], "run_times": ["a search by a learned potential (OrbMol-v2, with a cheap continuum), with single points by B3LYP-D4 in C-PCM water in PySCF, 3 runs (3 to 22 atoms): 18 to 225 s each on 8 vCPUs (AMD EPYC).", "relaxation of the likeliest forms by B3LYP-D4 in C-PCM water, in PySCF, 4 runs (16 to 30 atoms): 117 to 1,009 s each on 8 vCPUs (AMD EPYC).", "a search by a learned potential (OrbMol-v2, with a cheap continuum), with single points and forces by B3LYP-D4 in C-PCM water in PySCF (22 atoms): 144 s on 8 vCPUs (Intel Xeon).", "relaxation of the likeliest forms by B3LYP-D4 in C-PCM water, in PySCF, 2 runs (3 to 14 atoms): 17 to 129 s each on 4 vCPUs (AMD EPYC).", "vibrations by B3LYP-D4 in C-PCM water, in PySCF, 2 runs (3 to 14 atoms): 5 to 218 s each on 4 vCPUs (AMD EPYC).", "def2-TZVPD single points in PySCF, in four functionals in SMD water, and in ωB97M-V also in C-PCM and a vacuum, 11 runs (3 to 27 atoms): 11 to 1,079 s each on 4 vCPUs (AMD EPYC).", "vibrations by B3LYP-D4 in C-PCM water, in PySCF, 4 runs (16 to 27 atoms): 158 to 571 s each on 16 vCPUs (AMD EPYC, Intel Xeon).", "a search of outer waters by a learned potential (OrbMol-v2, with a cheap continuum), 7 runs (50 to 63 atoms): 949 to 1,400 s each on 32 vCPUs (AMD EPYC).", "relaxation with outer waters by B3LYP-D4 in C-PCM water, in PySCF, 7 runs (50 to 63 atoms): 471 to 1,225 s each on 16 vCPUs (AMD EPYC).", "vibrations with outer waters by B3LYP-D4 in C-PCM water, in PySCF, 15 runs (50 to 63 atoms): 952 to 2,991 s each on 32 vCPUs (AMD EPYC, Intel Xeon).", "def2-TZVPD single points in PySCF, in three functionals in SMD water, 6 runs (50 to 55 atoms): 853 to 1,220 s each on 16 vCPUs (AMD EPYC, Intel Xeon).", "a search by a learned potential (OrbMol-v2, with a cheap continuum), with single points by B3LYP-D4 in C-PCM water in PySCF (30 atoms): 366 s on 16 vCPUs (AMD EPYC).", "a search by a learned potential (OrbMol-v2, with a cheap continuum), with single points and forces by B3LYP-D4 in C-PCM water in PySCF, 2 runs (30 atoms): 376 to 407 s each on 16 vCPUs (AMD EPYC).", "def2-TZVPD single points in PySCF, in four functionals in SMD water, and in ωB97M-V also in C-PCM and a vacuum, 2 runs (30 atoms): 709 to 822 s each on 8 vCPUs (AMD EPYC).", "def2-TZVPD single points in PySCF, in three functionals in SMD water (63 atoms): 1,168 s on 32 vCPUs (AMD EPYC)."]}